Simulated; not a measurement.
{"series": "Ions by the loss of NCO from B(NCO)X2, in the gas", "what_changes": "the ligand X", "about": "These values are gathered from the members' own records, and the series may have further members that aren't given here. A pair of members is compared in the methods that have both. The methods disagree on it if two put it in opposite orders, each by more than any stated margin, and it's otherwise too close to tell if one is within that margin. Signs are counted likewise. A percentage is null where the mean size is within the margin. Agreement between methods doesn't show that they're right.", "quantities": [{"quantity": "the threshold at 0 K of dissociative attachment, with the electron on what is lost, in eV", "methods_and_checks": ["A threshold is the least energy that an electron has to bring for the parts at rest, with no barrier or resonance calculated, and a negative one means that the step gives out energy. Single points in PySCF, in a triple-zeta basis with diffuse functions (quadruple zeta for CCSD(T)), on ωB97X-D3(BJ) structures, with a shared spin–orbit shift and, unless the value is vertical, zero-point energy. A member may never have been made. Each ion has the lowest form that any start reached. Other isomers weren't searched for, and may lie lower. Thresholds of attachment aren't checked against measurements."], "members": [{"member": "e⁻ + BH2(NCO) → BH2 + NCO⁻ (X = H)", "ωB97M-V": 2.46, "PBE0-D3(BJ)": 2.46, "r²SCAN-D4": 2.38, "B2GP-PLYP-D3(BJ)": 2.36, "CCSD(T)": 2.29}, {"member": "e⁻ + BMe2(NCO) → BMe2 + NCO⁻ (X = Me)", "ωB97M-V": 2.41, "PBE0-D3(BJ)": 2.38, "r²SCAN-D4": 2.28, "B2GP-PLYP-D3(BJ)": 2.34, "CCSD(T)": 2.28}, {"member": "e⁻ + BCl2(NCO) → BCl2 + NCO⁻ (X = Cl)", "ωB97M-V": 2.26, "PBE0-D3(BJ)": 2.21, "r²SCAN-D4": 2.1, "B2GP-PLYP-D3(BJ)": 2.16, "CCSD(T)": 2.09}], "agreement": {"margin": 0.05, "all methods": {"on_each_member's_sign": {"agree": 3, "disagree": 0}, "on_each_pair's_order": {"agree": 2, "disagree": 0, "too_close_to_tell": 1}}, "PBE0-D3(BJ) against ωB97M-V": {"on_each_member's_sign": {"agree": 3, "disagree": 0}, "on_each_pair's_order": {"agree": 2, "disagree": 0, "too_close_to_tell": 1}, "mean_difference": -0.0267, "mean_absolute_difference_as_percent_of_the_mean_size": 1.1, "mean_absolute_difference_in_changes_between_members_as_percent_of_their_mean_size": 25.0}, "r²SCAN-D4 against ωB97M-V": {"on_each_member's_sign": {"agree": 3, "disagree": 0}, "on_each_pair's_order": {"agree": 2, "disagree": 0, "too_close_to_tell": 1}, "mean_difference": -0.123, "mean_absolute_difference_as_percent_of_the_mean_size": 5.2, "mean_absolute_difference_in_changes_between_members_as_percent_of_their_mean_size": 40.0}, "B2GP-PLYP-D3(BJ) against ωB97M-V": {"on_each_member's_sign": {"agree": 3, "disagree": 0}, "on_each_pair's_order": {"agree": 2, "disagree": 0, "too_close_to_tell": 1}, "mean_difference": -0.09, "mean_absolute_difference_as_percent_of_the_mean_size": 3.8, "mean_absolute_difference_in_changes_between_members_as_percent_of_their_mean_size": 15.0}, "CCSD(T) against ωB97M-V": {"on_each_member's_sign": {"agree": 3, "disagree": 0}, "on_each_pair's_order": {"agree": 2, "disagree": 0, "too_close_to_tell": 1}, "mean_difference": -0.157, "mean_absolute_difference_as_percent_of_the_mean_size": 6.6, "mean_absolute_difference_in_changes_between_members_as_percent_of_their_mean_size": 20.0}}}, {"quantity": "the threshold at 0 K of dissociative ionisation, in eV", "methods_and_checks": ["A threshold is the least energy that an electron has to bring for the parts at rest, with no barrier or resonance calculated, and a negative one means that the step gives out energy. Single points in PySCF, in a triple-zeta basis with diffuse functions (quadruple zeta for CCSD(T)), on ωB97X-D3(BJ) structures, with a shared spin–orbit shift and, unless the value is vertical, zero-point energy. A member may never have been made. Each ion has the lowest form that any start reached. Other isomers weren't searched for, and may lie lower. The check that follows covers only the members that are marked as within it. On 16 measured thresholds of dissociative ionisation (of halomethanes, three hydrides and three carbonyls), ωB97M-V is off by a mean of 0.25 eV (2.1%), which passes the limit of 3% that was set beforehand, as do its trends."], "members": [{"member": "e⁻ + BH2(NCO) → BH2⁺ + NCO + 2 e⁻ (X = H)", "ωB97M-V": 14.1, "PBE0-D3(BJ)": 14.3, "r²SCAN-D4": 14.27, "B2GP-PLYP-D3(BJ)": 14.16, "CCSD(T)": 14.09}, {"member": "e⁻ + BMe2(NCO) → BMe2⁺ + NCO + 2 e⁻ (X = Me)", "ωB97M-V": 11.76, "PBE0-D3(BJ)": 11.86, "r²SCAN-D4": 11.74, "B2GP-PLYP-D3(BJ)": 11.93, "CCSD(T)": 11.93}, {"member": "e⁻ + BCl2(NCO) → BCl2⁺ + NCO + 2 e⁻ (X = Cl)", "ωB97M-V": 12.95, "PBE0-D3(BJ)": 13.06, "r²SCAN-D4": 12.93, "B2GP-PLYP-D3(BJ)": 13.06, "CCSD(T)": 13.02}], "agreement": {"margin": 0.05, "all methods": {"on_each_member's_sign": {"agree": 3, "disagree": 0}, "on_each_pair's_order": {"agree": 3, "disagree": 0}}, "PBE0-D3(BJ) against ωB97M-V": {"on_each_member's_sign": {"agree": 3, "disagree": 0}, "on_each_pair's_order": {"agree": 3, "disagree": 0}, "mean_difference": 0.137, "mean_absolute_difference_as_percent_of_the_mean_size": 1.1, "mean_absolute_difference_in_changes_between_members_as_percent_of_their_mean_size": 4.3}, "r²SCAN-D4 against ωB97M-V": {"on_each_member's_sign": {"agree": 3, "disagree": 0}, "on_each_pair's_order": {"agree": 3, "disagree": 0}, "mean_difference": 0.0433, "mean_absolute_difference_as_percent_of_the_mean_size": 0.5, "mean_absolute_difference_in_changes_between_members_as_percent_of_their_mean_size": 8.1}, "B2GP-PLYP-D3(BJ) against ωB97M-V": {"on_each_member's_sign": {"agree": 3, "disagree": 0}, "on_each_pair's_order": {"agree": 3, "disagree": 0}, "mean_difference": 0.113, "mean_absolute_difference_as_percent_of_the_mean_size": 0.9, "mean_absolute_difference_in_changes_between_members_as_percent_of_their_mean_size": 4.7}, "CCSD(T) against ωB97M-V": {"on_each_member's_sign": {"agree": 3, "disagree": 0}, "on_each_pair's_order": {"agree": 3, "disagree": 0}, "mean_difference": 0.0767, "mean_absolute_difference_as_percent_of_the_mean_size": 0.6, "mean_absolute_difference_in_changes_between_members_as_percent_of_their_mean_size": 7.7}}}, {"quantity": "the threshold at 0 K of dissociative attachment, with the electron on what remains, in eV", "methods_and_checks": ["A threshold is the least energy that an electron has to bring for the parts at rest, with no barrier or resonance calculated, and a negative one means that the step gives out energy. Single points in PySCF, in a triple-zeta basis with diffuse functions (quadruple zeta for CCSD(T)), on ωB97X-D3(BJ) structures, with a shared spin–orbit shift and, unless the value is vertical, zero-point energy. A member may never have been made. Each ion has the lowest form that any start reached. Other isomers weren't searched for, and may lie lower. Thresholds of attachment aren't checked against measurements."], "members": [{"member": "e⁻ + BH2(NCO) → BH2⁻ + NCO (X = H)", "note": "The singlet of BH2⁻ lies too close to its triplet to be sure of its spin.", "ωB97M-V": 5.67, "PBE0-D3(BJ)": 5.47, "r²SCAN-D4": 5.24, "B2GP-PLYP-D3(BJ)": 5.81, "CCSD(T)": 5.61}, {"member": "e⁻ + BMe2(NCO) → BMe2⁻ + NCO (X = Me)", "ωB97M-V": 5.84, "PBE0-D3(BJ)": 5.9, "r²SCAN-D4": 5.78, "B2GP-PLYP-D3(BJ)": 5.98, "CCSD(T)": 5.7}, {"member": "e⁻ + BCl2(NCO) → BCl2⁻ + NCO (X = Cl)", "ωB97M-V": 4.32, "PBE0-D3(BJ)": 4.46, "r²SCAN-D4": 4.36, "B2GP-PLYP-D3(BJ)": 4.53, "CCSD(T)": 4.24}], "agreement": {"margin": 0.05, "all methods": {"on_each_member's_sign": {"agree": 3, "disagree": 0}, "on_each_pair's_order": {"agree": 3, "disagree": 0}}, "PBE0-D3(BJ) against ωB97M-V": {"on_each_member's_sign": {"agree": 3, "disagree": 0}, "on_each_pair's_order": {"agree": 3, "disagree": 0}, "mean_difference": 0.0, "mean_absolute_difference_as_percent_of_the_mean_size": 2.5, "mean_absolute_difference_in_changes_between_members_as_percent_of_their_mean_size": 22.4}, "r²SCAN-D4 against ωB97M-V": {"on_each_member's_sign": {"agree": 3, "disagree": 0}, "on_each_pair's_order": {"agree": 3, "disagree": 0}, "mean_difference": -0.15, "mean_absolute_difference_as_percent_of_the_mean_size": 3.3, "mean_absolute_difference_in_changes_between_members_as_percent_of_their_mean_size": 30.9}, "B2GP-PLYP-D3(BJ) against ωB97M-V": {"on_each_member's_sign": {"agree": 3, "disagree": 0}, "on_each_pair's_order": {"agree": 3, "disagree": 0}, "mean_difference": 0.163, "mean_absolute_difference_as_percent_of_the_mean_size": 3.1, "mean_absolute_difference_in_changes_between_members_as_percent_of_their_mean_size": 4.6}, "CCSD(T) against ωB97M-V": {"on_each_member's_sign": {"agree": 3, "disagree": 0}, "on_each_pair's_order": {"agree": 3, "disagree": 0}, "mean_difference": -0.0933, "mean_absolute_difference_as_percent_of_the_mean_size": 1.8, "mean_absolute_difference_in_changes_between_members_as_percent_of_their_mean_size": 5.3}}}]}